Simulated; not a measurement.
{"formula": "Sr4Cu", "space_group": "Pm-3m", "property": "relaxed structure and formation energy", "method": {"name": "r²SCAN", "program": "dft", "known_error": "On alloys and other crystals with few anions or none in our tests, it missed measured formation enthalpies by 0.05 eV per atom and volumes by 1.5% on average. Its competing phases and elements may have used any of our builds. Put on one zero, their energies agreed within 0.13 meV per atom in nine of ten, but about one magnetic run in fifty ended in another state."}, "notes": ["A learned potential took the relaxation's first steps, and DFT finished it. No distortion of lower symmetry was looked for, except any that an order of spins or orbitals brings, so the crystal may be unstable against one.", "The hull is built from a list of measured and predicted phases of these elements, in the same method. Most of those were relaxed by a learned potential and then loosely by DFT, which in a few left the potential's cell as it was.", "In our tests the cohesive energies of 22 transition metals missed by 0.4 eV per atom on average, and a compound carries its elements' errors in proportion.", "The states at the Fermi level are averaged over about 0.1 eV.", "A label such as Sr1 counts that element's sites, in the structure's order.", "The formation energy is relative to fcc Sr (ferromagnetic in r²SCAN, unlike the real metal; the moments lower that metal by about 8 meV per Sr atom) and fcc Cu.", "Our list of phases has no other structure of this formula, so none was compared."], "caution": "Some of these results are doubtful; see the notes after them.", "structure": {"cell": {"a": 6.17}, "sites": [["Sr", "1a", 0, 0, 0], ["Sr", "3c", 0, 0.5, 0.5], ["Cu", "1b", 0.5, 0.5, 0.5]], "relaxed_in": "r²SCAN", "before_relaxation": {"source": "a calculated one from the Alexandria database", "space_group": "Pm-3m", "cell": {"a": 6.139}, "sites": [["Sr", "1a", 0, 0, 0], ["Sr", "3c", 0, 0.5, 0.5], ["Cu", "1b", 0.5, 0.5, 0.5]]}}, "values": {"formation_energy_eV_per_atom": 0.017, "energy_above_hull_meV_per_atom": 47, "cohesive_energy_eV_per_atom": 2.2, "band_gap_eV": 0.0, "states_at_fermi_level_per_eV_per_atom": 0.78, "unenhanced_sommerfeld_coefficient_mJ_per_K2_per_mol_of_atoms": 1.85, "density_g_per_cm3": 2.93, "volume_Å3_per_atom": 46.97, "magnetic_order": "ferromagnetic", "kind_of_order_is_decided_in_this_method": true, "net_moment_μB_per_formula_unit": 0.15, "dimensions_of_bonding": 3, "is_polar": false, "nearest_neighbours_Å": {"Sr–Cu": 3.08, "Sr–Sr": 4.36}, "neighbours": {"Sr1": "12 Sr at 4.36 Å [cuboctahedron]", "Sr2": "2 Cu at 3.08 Å (180° apart) and 12 Sr at 4.36 Å", "Cu": "6 Sr at 3.08 Å [octahedron]"}, "lowest_mixture_of_other_formulas": [{"formula": "Sr", "share_of_atoms": 0.6}, {"formula": "SrCu", "space_group": "P6_3/mmc", "share_of_atoms": 0.4, "formation_energy_eV_per_atom": -0.076, "structure_is_from": "the Materials Project"}], "energy_above_that_mixture_meV_per_atom": 47}, "notes_on_the_results": {"notes": ["The relaxed crystal is itself among the listed phases, one from Alexandria.", "DFT often gives a metal weak moments that the real one lacks, so this one's may not be real."]}, "run_times": {"relaxation_and_ground_state": ["The learned potential PET-MAD, first guess at the structure, which DFT may not use (5 atoms): 16 s on 4 vCPUs (AMD EPYC).", "r²SCAN single point, 6 runs: from 5 s (5 atoms, 128 k-points, light settings) to 40 s (10 atoms, 4×4×4 k-mesh, spin-polarised, light settings) on 4 vCPUs (AMD EPYC), summing to 96 s.", "r²SCAN relaxation, 2 runs (5 atoms, 4 steps): 12 s (500 k-points) and 33 s (256 k-points, spin-polarised) on 4 vCPUs (AMD EPYC).", "r²SCAN relaxation (5 atoms, 500 k-points, spin-polarised, 4 steps): 16 s on 16 vCPUs (AMD EPYC).", "r²SCAN single point with band energies (5 atoms, 500 k-points, bands at 44 k-points, spin-polarised): 30 s on 4 vCPUs (AMD EPYC).", "Together these used 17 vCPU-minutes."]}}